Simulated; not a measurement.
{"formula": "CrCl3", "space_group": "R-3", "property": "band gap and magnetic moments under pressure", "method": {"name": "r²SCAN+U+rVV10 (U = 1 eV on Cr), from cells of slightly less and more volume with the shape and atoms relaxed, at 0 K", "program": "dft", "known_error": "In our tests of r²SCAN on nine mostly stiff crystals without moments, the gap's dE/d ln V was on average 1.0 eV from the measured one and its dE/dP 7 meV per GPa, though a soft crystal's error per GPa can be many times that, and those tests say nothing of a magnet's slopes."}, "notes": ["Its molecules, chains or layers are only weakly bound to one another, so the modulus, and any slope per GPa, is rough.", "The remaining notes are on the crystal's structure and ground state.", "In our tests on five chlorides and bromides, the gap in r²SCAN with a U was up to 1.5 eV too narrow.", "r²SCAN+U+rVV10 can choose the wrong magnetic order, or give one to a crystal that really has none."], "caution": "Some of these results are doubtful; see the notes after them.", "structure": {"cell": {"a": 5.973, "c": 17.251}, "sites": [["Cr", "6c", 0, 0, 0.1665], ["Cl", "18f", 0.0007, 0.3532, 0.4226]], "relaxed_in": "r²SCAN+U+rVV10 (U = 1 eV on Cr)", "starting_structure": "a calculated one from the Materials Project"}, "values": {"gap_slope_with_pressure_meV_per_GPa": -15.8, "gap_slope_with_log_volume_eV": 0.32, "least_direct_gap_slope_with_log_volume_eV": 0.26, "log_moment_slope_with_log_volume": 0.07, "hydrostatic_bulk_modulus_GPa": 20.3}, "ground_state": {"method": "r²SCAN+U+rVV10", "program": "dft", "energy_above_hull_meV_per_atom": 0, "band_gap_eV": 2.63, "magnetic_order": "ferromagnetic", "kind_of_order_is_decided_in_this_method": false}, "notes_on_the_results": {"notes": ["With 2% less and more volume (steps of 0.02 in ln V), and the shape and atoms relaxed, in the same magnetic order, the pressure changes by +0.45 and −0.37 GPa, which is a bulk modulus of 20.3 GPa. Each 1% of volume changes a by 0.16% and c by 0.68%.", "The r²SCAN+U+rVV10 gap changes by −7 meV when squeezed and by +6 meV when stretched, so dE/d ln V is 0.32 eV and dE/dP is −15.8 meV per GPa.", "The least direct gap changes by −6 meV when squeezed and by +5 meV when stretched, so its dE/d ln V is 0.26 eV and its dE/dP is −12.7 meV per GPa.", "The integral of the spin density's size, which is 0.83 μB per atom, changes by −0.15% when squeezed and by +0.14% when stretched, so d ln m/d ln V is 0.07. The net moment doesn't change.", "A slope of under 1 eV in the volume is within the method's error, so even its sign is unsure.", "The remaining notes are on the crystal's structure and ground state.", "The magnetic order is undecided, since the lowest states are too close to rank with confidence.", "The gap depends on the order: in r²SCAN+U+rVV10 and on the same k-points, another state, with opposed spins and no net moment, has a gap that is 0.15 eV wider."]}, "run_times": {"this_property": ["r²SCAN+U+rVV10 relaxation in a fixed cell, 5 runs (8 atoms, 245 k-points, spin-polarised): from 10 s (1 step) to 14 s (4 steps) on 16 vCPUs (AMD EPYC), summing to 59 s.", "r²SCAN+U+rVV10 single point with band energies, 3 runs (8 atoms, 245 k-points, bands at 40 k-points, spin-polarised): 7 to 10 s each on 16 vCPUs (AMD EPYC), summing to 25 s.", "Together these used 22 vCPU-minutes."]}}